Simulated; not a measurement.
{"formula": "Co6O5F7", "space_group": "P1", "property": "relaxed structure and formation energy", "method": {"name": "r²SCAN+U (U = 2.3 eV on Co)", "program": "dft", "known_error": "On oxides and halides with a U in our tests, it missed measured formation enthalpies by 0.03 eV per atom and volumes by 1% on average. Its competing phases and elements may have used any of our builds. Put on one zero, their energies agreed within 0.13 meV per atom in nine of ten, but about one magnetic run in fifty ended in another state."}, "notes": ["A learned potential took the relaxation's first steps, and DFT finished it. No distortion of lower symmetry was looked for, except any that an order of spins or orbitals brings, so the crystal may be unstable against one.", "The hull is built from a list of measured and predicted phases of these elements, in the same method. Most of those were relaxed by a learned potential and then loosely by DFT, which in a few left the potential's cell as it was.", "The energies of the metals with a U, and of O₂, F₂ and Cl₂, each have a shift that is fitted to measured formation enthalpies.", "In our tests on fluorides of Cr and Co, the method favoured the metal's higher valence by about 0.2 eV per metal atom, which bears on the energy above the hull.", "A label such as Co1 counts that element's sites, in the structure's order.", "The formation energy is relative to Co's fitted energy, O₂'s fitted energy and F₂'s fitted energy.", "In our tests on five chlorides and bromides, the gap in r²SCAN with a U was up to 1.5 eV too narrow. We have tested no fluoride, whose gap may be several eV too narrow.", "r²SCAN+U can choose the wrong magnetic order, or give one to a crystal that really has none."], "caution": "Some of these results are doubtful; see the notes after them.", "structure": {"cell": {"a": 5.461, "b": 5.549, "c": 6.921, "alpha": 74.85, "beta": 73.85, "gamma": 71.9}, "sites": [["Co", "1a", 0, 0, 0], ["Co", "1a", 0.0194, -0.0139, 0.5099], ["Co", "1a", 0.3452, 0.3079, 0.6684], ["Co", "1a", 0.3737, 0.3004, 0.1727], ["Co", "1a", 0.6938, 0.6782, 0.3418], ["Co", "1a", 0.6977, 0.5971, 0.8181], ["O", "1a", 0.2639, 0.2135, 0.4644], ["O", "1a", 0.4526, 0.3922, 0.8747], ["O", "1a", 0.6628, 0.0164, 0.1656], ["O", "1a", 0.7939, 0.7439, 0.5377], ["O", "1a", 0.9989, 0.325, 0.8286], ["F", "1a", 0.0698, 0.607, 0.1677], ["F", "1a", 0.1309, 0.0667, 0.1991], ["F", "1a", 0.3279, 0.6797, 0.4973], ["F", "1a", 0.3933, 0.9169, 0.8424], ["F", "1a", 0.6088, 0.5471, 0.1368], ["F", "1a", 0.7053, 0.2911, 0.5046], ["F", "1a", 0.9262, 0.8489, 0.8141]], "relaxed_in": "r²SCAN+U (U = 2.3 eV on Co)", "before_relaxation": {"source": "a calculated one from the Materials Project", "space_group": "P1", "cell": {"a": 5.571, "b": 5.571, "c": 7.02, "alpha": 73.43, "beta": 73.16, "gamma": 73.66}, "sites": [["Co", "1a", 0, 0, 0], ["Co", "1a", 0.0041, 0.0071, 0.5038], ["Co", "1a", 0.3238, 0.3234, 0.6645], ["Co", "1a", 0.3743, 0.3117, 0.1618], ["Co", "1a", 0.6846, 0.7004, 0.3412], ["Co", "1a", 0.6962, 0.6037, 0.82], ["O", "1a", 0.2589, 0.2422, 0.4471], ["O", "1a", 0.4282, 0.4138, 0.8773], ["O", "1a", 0.6719, 0.0262, 0.159], ["O", "1a", 0.7715, 0.7653, 0.5442], ["O", "1a", 0.9705, 0.3316, 0.8392], ["F", "1a", 0.0485, 0.6491, 0.1598], ["F", "1a", 0.1125, 0.0984, 0.1897], ["F", "1a", 0.3118, 0.7004, 0.4977], ["F", "1a", 0.356, 0.9516, 0.8391], ["F", "1a", 0.5849, 0.5705, 0.1353], ["F", "1a", 0.7024, 0.3128, 0.4985], ["F", "1a", 0.9001, 0.8852, 0.8125]]}}, "values": {"formation_energy_eV_per_atom": -1.669, "energy_above_hull_meV_per_atom": 134, "band_gap_eV": 0.68, "gap_is_direct": false, "least_direct_gap_eV": 0.82, "density_g_per_cm3": 5.01, "volume_Å3_per_atom": 10.44, "magnetic_order": "ferrimagnetic", "kind_of_order_is_decided_in_this_method": false, "net_moment_μB_per_formula_unit": 1.0, "dimensions_of_bonding": 3, "is_polar": true, "nearest_neighbours_Å": {"Co–O": 1.75, "Co–F": 1.88}, "neighbours": {"Co1 and Co5": "2 O at 1.75 to 1.94 Å and 4 F at 1.88 to 2.16 Å [CoO₂F₄ octahedron, uneven bonds, angles 74 to 108°]", "Co2": "4 F at 1.99 to 2.03 Å and 2 O at 2.02 and 2.03 Å [CoF₄O₂ octahedron, angles 75 to 108°]", "Co3 and Co6": "3 O at 1.83 to 1.91 Å and 3 F at 1.97 to 2.16 Å [CoO₃F₃ octahedron, uneven bonds, angles 75 to 114°]", "Co4": "3 O (1 at 1.85, 1 at 1.91 and 1 at 1.95 Å) and 3 F (1 at 1.97, 1 at 2.07 and 1 at 2.08 Å) [CoO₃F₃ octahedron, angles 79 to 103°]", "O1 and O2": "3 Co at 1.83 to 2.02 Å", "O3, O4 and O5": "3 Co at 1.75 to 2.03 Å", "F1, F5 and F6": "3 Co at 1.97 to 2.16 Å", "F2, F3 and F7": "3 Co at 1.88 to 2.13 Å", "F4": "3 Co (1 at 2.03, 1 at 2.09 and 1 at 2.16 Å)"}, "shortest_distances_of_other_pairs_Å": {"Co–Co": 3.0}, "lowest_mixture_of_other_formulas": [{"formula": "CoF2", "space_group": "P4_2/mnm", "share_of_atoms": 0.583, "formation_energy_eV_per_atom": -2.363, "structure_is_from": "the Materials Project"}, {"formula": "Co3O4", "space_group": "Fd-3m", "share_of_atoms": 0.324, "formation_energy_eV_per_atom": -1.309, "structure_is_from": "the Materials Project"}, {"formula": "O2", "share_of_atoms": 0.093}], "energy_above_that_mixture_meV_per_atom": 134}, "notes_on_the_results": {"notes": ["Through their 2 O and 4 F, Co1, Co2 and Co5 each share edges with 2 Co, and corners with 8 Co (Co–O/F–Co 120 to 139°). Through their 3 O and 3 F, Co3, Co4 and Co6 each share edges with 2 Co, and corners with 8 Co (Co–O/F–Co 124 to 139°).", "Another structure of this formula, one from the Materials Project in space group P1 too but with its atoms arranged differently, lies 19 meV per atom below the crystal. That structure has a formation energy of −1.688 eV per atom and 10.6 Å³ per atom, and is listed with 18 atoms in its primitive cell. On its own mesh of k-points, that structure's gap is 0.3 eV in r²SCAN+U (a full calculation may find another magnetic order, and a gap that differs by about 1 eV).", "Occupations of the d shells' natural orbitals, out of 1 for each spin, with U = 2.3 eV on Co: Co1, majority 1.00 × 2, 0.99 × 3 and minority 0.99, 0.31, 0.28, 0.21, 0.13; Co2, majority 1.00, 0.99 × 3, 0.95 and minority 0.99, 0.98, 0.14, 0.09, 0.04; Co3, majority 1.00, 0.99 × 3, 0.57 and minority 0.99, 0.94, 0.31, 0.17, 0.12; Co4, majority 1.00, 0.99 × 2, 0.98, 0.66 and minority 1.00, 0.98, 0.28, 0.11 × 2. Other sites are left out.", "The electrons with a U may settle in several states, and this is the lowest that a search found in this cell.", "The band gap is indirect, from a point near k = (0.33, −0.27, 0.51) to the zone-boundary point k = (0, 0, 0.5). Both edges of the gap belong to the minority spin. The least direct gap within one spin lies at the zone-boundary point k = (0.5, 0.5, 0.5). Here k is in the reciprocal axes of the conventional cell."]}, "run_times": {"relaxation_and_ground_state": ["The learned potential PET-OMat, first guess at the structure, which DFT may not use (18 atoms): 10 s on 4 vCPUs (AMD EPYC).", "r²SCAN+U single point, 68 runs: from 14 s (18 atoms, 120 k-points, light settings) to 1.9 min (36 atoms, 112 k-points, spin-polarised) on 16 vCPUs (AMD EPYC), summing to 63 min.", "r²SCAN+U single point, 2 runs (18 atoms, 36 k-points, spin-polarised, light settings): 26 to 48 s each on 4 vCPUs (AMD EPYC).", "r²SCAN+U search for the lowest filling of the orbitals, 2 runs (18 atoms, 18 k-points, spin-polarised, light settings): 1.8 to 13 min each on 4 vCPUs (AMD EPYC).", "r²SCAN+U relaxation, 7 runs (spin-polarised): from 98 s (18 atoms, 120 k-points, 8 steps) to 3.3 min (36 atoms, 60 k-points, 8 steps) on 16 vCPUs (AMD EPYC), summing to 17 min.", "r²SCAN+U single point with band energies, 3 runs (18 atoms, 224 k-points, spin-polarised): from 44 s (bands at 36 k-points) to 99 s (bands at 327 k-points) on 16 vCPUs (AMD EPYC), summing to 3.1 min.", "Together these used 23 vCPU-hours."]}}